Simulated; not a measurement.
{"formula": "La6As3P2Se", "space_group": "C2/m", "property": "optical response and colour of a metal", "method": {"name": "r²SCAN+rVV10", "program": "dft", "known_error": "In our tests on 21 metals, its reflectance near 633 nm missed the measured one by 4 percentage points in the median, but by 19 to 28 in copper, TiN and AuAl₂, and in an earlier test by 38 in VN."}, "notes": ["The spectrum is that of independent particles, without local fields or spin–orbit coupling. The free electrons' damping isn't calculated, but taken as 0.1 eV. The transitions between bands are smeared by 0.1 eV, and their lifetimes, which would smooth peaks and dips, are left out.", "A reflectance is a flat surface's at normal incidence, and the colour is that of its mirror reflection in daylight. They and ε are means over polarisations. The film is free-standing and has that mean ε, and the sunlight is AM1.5G. The sphere is far smaller than the wavelength, and a value for a range is a mean over photon energy.", "r²SCAN+rVV10 misplaces the f levels of La, so the transitions from or to them are unreliable.", "The lowest plasmon is taken as the first energy at which ε₁ rises through zero with an ε₂ under 2, or under 5 if that zero is sharp. The strongest peak of energy loss can lie far higher."], "values": {"unscreened_plasma_energy_of_free_electrons_eV": 2.85, "least_unscreened_plasma_energy_over_polarisations_eV": 2.76, "polarisation_of_plasmon_and_onset": "none, as they are those of the mean ε", "lowest_plasmon_eV": 0.87, "interband_onset_eV": null, "width_of_clear_window_above_plasmon_eV": 0.38, "reflectance_percent": {"450 nm": 31, "550 nm": 31, "633 nm": 33, "650 nm": 33}, "permittivity_at_633_nm": {"ε1": 9.1, "ε2": 7.3}, "interband_ε2": {"0.5 eV": 0.45, "0.75 eV": 0.19, "1 eV": 0.17, "1.25 eV": 1.0, "1.5 eV": 3.7, "2 eV": 7.3, "3 eV": 7.5, "5 eV": 7.8}, "colour_CIELAB": {"L*": 62, "a*": 2, "b*": 0, "C*": 2}, "sunlight_absorbed_by_an_opaque_piece_percent": 67, "daylight_through_a_10_nm_film_percent": 49, "width_of_hyperbolic_range_eV": 0.0, "absorption_of_a_small_sphere_in_water_um2_per_um3": {"400 to 700 nm": 9.9, "700 to 1350 nm": 2.7}, "mean_interband_ε2_from_800_to_2500_nm": 0.95}, "structure": {"cell": {"a": 18.828, "b": 4.325, "c": 8.653, "beta": 103.17}, "sites": [["La", "4i", 0.1684, 0, 0.0804], ["La", "4i", 0.1692, 0, 0.589], ["La", "4i", 0.4983, 0, 0.2428], ["As", "2a", 0, 0, 0], ["As", "4i", 0.335, 0, 0.6662], ["P", "4i", 0.334, 0, 0.1681], ["Se", "2c", 0, 0, 0.5]], "relaxed_in": "r²SCAN+rVV10", "starting_structure": "a calculated one from the Alexandria database"}, "ground_state": {"method": "r²SCAN+rVV10", "program": "dft", "energy_above_hull_meV_per_atom": 7, "magnetic_order": "none"}, "notes_on_the_results": {"notes": ["The free electrons' plasma energy is 2.85 eV (2.9 along b, 2.9 at 26° from c and 2.8 at 13° from a). With the transitions between bands, the lowest plasmon lies at 0.87 eV, where the mean ε₁ rises through zero and ε₂, with the free electrons' part, is 1.4.", "Up to 8 eV, the mean ε₂ of the transitions between bands has local peaks of 7.3 at 2.0 eV, 10 at 4.2 eV and 9.2 at 6.4 eV. It is already over 1 at 0.3 eV, the lowest energy that is looked at, so no onset is given. But it falls under 1 higher up. Counting only energies below 5 eV, it stays there longest from 0.41 eV, and that stretch ends at 1.25 eV. It stays under 1 from the plasmon up to 1.25 eV, which is a clear window of 0.38 eV.", "Between 0.5 and 5 eV, a small sphere of it in water absorbs with its most prominent peak at 0.77 eV, where its cross-section for each volume is 41 μm² per μm³ and ε is −3.4 + 1.8i for the polarisation that absorbs most. The sphere's plasmon needs ε₁ near −3.5 and a small ε₂.", "From 6.33 eV to 6.40 eV, ε₁ is negative for one polarisation and positive for another. But to count as hyperbolic it has to be larger in size than ε₂ in both, and no such range is 0.05 eV wide. Within that stretch it comes nearest at 6.36 eV, where ε is −0.29 + 9.1i at 25° from c and 0.31 + 9.3i at 12° from a."]}, "run_times": {"this_property": ["r²SCAN+rVV10 single point with independent-particle optics (12 atoms, 200 k-points, 100-point k-mesh for the optics, 235 bands, k·p interpolation between the k-points): 1.8 min on 16 vCPUs (AMD EPYC)."]}}